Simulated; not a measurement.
{"formula": "NiZr2S4", "space_group": "Cm", "property": "phonon spectrum", "method": {"name": "harmonic phonons by finite displacements in r²SCAN", "program": "The DFT code for the forces and phonopy 4.13 for the interpolation, with our own scripts for the force constants and sums", "known_error": "In our tests of r²SCAN on insulators without moments, the highest optical frequency at Γ, without any longitudinal shift, was typically 1.3% from the measured one (91 crystals) and the entropy at 298 K 1.2% (62), with nine in ten within about 6 and 4%, but one soft polar mode was 30% too low."}, "notes": ["The force constants are from frozen waves at 6 distinct wavevectors, on a superlattice that is at least 7 Å across.", "On a superlattice under 10 Å across the displacements may be off by 5% or more, since it has few of the long waves on which they rest.", "The sums over the modes are given whether or not the crystal survives to each temperature, and leave out anharmonicity and thermal expansion.", "An instability between the calculated wavevectors could be missed, as could a weak one to a uniform strain.", "The Debye temperature is that of a Debye spectrum with the same mean frequency, and can lie far from the usual one, which rests on the sound waves.", "The dispersion's lines are in the reciprocal axes of the conventional cell, and run from Γ up to the wave that doubles the primitive cell. A point with * is interpolated, which is least sure for the lowest branches, and can make a real mode imaginary. On a superlattice under 10 Å across, a low mode with * can be off by half or more, as one was in our test of HfVGe. Without the LO–TO splitting, its longitudinal modes may be too low at ζ = 0, and any interpolated point is less sure.", "Wavevectors q are in the reciprocal axes of the conventional cell."], "caution": "Some of these results are doubtful; see the notes after them.", "values": {"has_imaginary_modes": false, "highest_frequency_cm-1": 403, "optical_frequencies_at_gamma_cm-1": [105, 123, 129, 150, 169, 201, 205, 222, 243, 244, 266, 286, 301, 305, 324, 351, 361, 374], "frequencies_at_zone_boundary_cm-1": {"q = (1, 0, 0)": [48, 49, 105, 113, 123, 127, 147, 173, 189, 209, 223, 239, 241, 273, 280, 296, 303, 334, 361, 367, 370], "q = (0, 0, 1/2)": [63, 76, 95, 96, 122, 130, 143, 173, 197, 203, 243, 246, 264, 267, 291, 297, 317, 325, 354, 364, 365], "q = (1, 0, 1/2)": [75, 84, 101, 101, 120, 128, 159, 175, 188, 206, 240, 241, 259, 273, 287, 295, 321, 327, 348, 362, 371], "q = (1/2, 1/2, 0)": [100, 108, 130, 143, 146, 160, 172, 174, 183, 241, 243, 246, 269, 275, 286, 292, 317, 332, 341, 358, 397], "q = (1/2, 1/2, 1/2)": [100, 107, 119, 130, 133, 156, 168, 177, 189, 224, 230, 250, 263, 271, 286, 299, 322, 329, 344, 350, 403]}, "dispersion_cm-1": {"(ζ, 0, 0)": {"ζ = 0": [0, 0, 0, 105, 123, 129, 150, 169, 201, 205, 222, 243, 244, 266, 286, 301, 305, 324, 351, 361, 374], "ζ = 1/4*": [18, 18, 38, 106, 123, 128, 149, 170, 199, 205, 222, 242, 244, 266, 286, 300, 304, 326, 353, 361, 374], "ζ = 1/2*": [33, 34, 72, 109, 123, 128, 149, 172, 196, 207, 223, 241, 242, 268, 285, 298, 304, 329, 358, 361, 373], "ζ = 3/4*": [44, 45, 96, 111, 123, 128, 148, 173, 191, 208, 223, 240, 241, 271, 282, 297, 303, 333, 361, 364, 372], "ζ = 1": [48, 49, 105, 113, 123, 127, 147, 173, 189, 209, 223, 239, 241, 273, 280, 296, 303, 334, 361, 367, 370]}, "(0, ζ, 0)": {"ζ = 0": [0, 0, 0, 105, 123, 129, 150, 169, 201, 205, 222, 243, 244, 266, 286, 301, 305, 324, 351, 361, 374], "ζ = 1/4*": [68, 75, 108, 124, 150, 155, 160, 168, 192, 223, 236, 247, 251, 265, 287, 296, 313, 317, 343, 368, 379], "ζ = 1/2*": [101, 107, 130, 143, 147, 160, 170, 175, 183, 239, 244, 247, 268, 275, 285, 293, 316, 332, 342, 358, 397], "ζ = 3/4*": [84, 103, 112, 117, 147, 159, 160, 171, 184, 224, 241, 249, 256, 267, 284, 294, 312, 325, 353, 363, 379], "ζ = 1": [48, 49, 105, 113, 123, 127, 147, 173, 189, 209, 223, 239, 241, 273, 280, 296, 303, 334, 361, 367, 370]}, "(0, 0, ζ)": {"ζ = 0": [0, 0, 0, 105, 123, 129, 150, 169, 201, 205, 222, 243, 244, 266, 286, 301, 305, 324, 351, 361, 374], "ζ = 1/8*": [20, 23, 44, 105, 120, 129, 151, 169, 200, 204, 228, 243, 245, 266, 287, 302, 304, 324, 351, 361, 374], "ζ = 1/4*": [39, 45, 81, 104, 113, 130, 151, 170, 198, 204, 242, 243, 245, 268, 288, 302, 307, 325, 352, 362, 372], "ζ = 3/8*": [55, 65, 97, 103, 111, 130, 147, 172, 197, 203, 243, 245, 256, 269, 290, 299, 313, 325, 353, 363, 368], "ζ = 1/2": [63, 76, 95, 96, 122, 130, 143, 173, 197, 203, 243, 246, 264, 267, 291, 297, 317, 325, 354, 364, 365]}}, "density_of_states": {"bin_width_cm-1": 25, "percent_of_modes": [0, 1, 2, 5, 9, 8, 11, 6, 2, 12, 10, 9, 7, 6, 8, 3, 0]}, "mean_frequency_cm-1": 226, "mean_frequency_by_element_cm-1": {"Ni": 169, "Zr": 161, "S": 273}, "debye_temperature_of_the_mean_frequency_K": 434, "widest_gap_cm-1": 7, "branch_groups": [{"branches": 18, "range_cm-1": [0, 334], "kinetic_energy_percent": {"S": 52, "Zr": 33, "Ni": 16}}, {"branches": 3, "range_cm-1": [341, 403], "kinetic_energy_percent": {"S": 89}}], "zero_point_energy_meV_per_atom": 42.1, "vibrational_free_energy_meV_per_atom": {"50 K": 42, "100 K": 40, "200 K": 26, "298 K": 3, "600 K": -108, "1000 K": -315}, "vibrational_entropy_J_per_K_mol_atoms": {"50 K": 1.7, "100 K": 7.1, "200 K": 18.2, "298 K": 26.7, "600 K": 43.1, "1000 K": 55.6}, "isochoric_heat_capacity_J_per_K_mol_atoms": {"50 K": 4.2, "100 K": 11.8, "200 K": 19.8, "298 K": 22.3, "600 K": 24.2, "1000 K": 24.7}, "isochoric_specific_heat_at_298_K_J_per_g_K": 0.423, "mean_on_site_force_constant_N_per_m": {"Ni": 116, "Zr": 168, "S": 152}, "rms_displacement_along_one_axis_at_298_K_Å": {"Ni": 0.085, "Zr": 0.077, "S": 0.078}, "rms_displacement_along_one_axis_at_0_K_Å": {"Ni": 0.044, "Zr": 0.038, "S": 0.047}, "rms_displacement_by_axis_at_298_K_Å": {"Ni": {"a": 0.085, "b": 0.083, "c": 0.091}, "Zr": {"a": 0.084, "b": 0.072, "c": 0.073}, "S": {"a": 0.079, "b": 0.078, "c": 0.079}}}, "structure": {"cell": {"a": 13.239, "b": 3.687, "c": 6.316, "beta": 118.49}, "sites": [["Ni", "2a", 0, 0, 0], ["Zr", "2a", 0.1767, 0, 0.8499], ["Zr", "2a", 0.6725, 0, 0.3342], ["S", "2a", 0.0494, 0, 0.3883], ["S", "2a", 0.3019, 0, 0.3035], ["S", "2a", 0.5443, 0, 0.8753], ["S", "2a", 0.8029, 0, 0.807]], "relaxed_in": "r²SCAN", "starting_structure": "a calculated one from the Materials Project"}, "ground_state": {"method": "r²SCAN", "program": "dft", "energy_above_hull_meV_per_atom": 0, "magnetic_order": "none"}, "notes_on_the_results": {"notes": ["With so small a gap the electrons are smeared by 0.15 eV, as a metal's are, which can put some of them across it.", "The band gap in r²SCAN is too small for Born charges, so the LO–TO splitting is left out near Γ, and the top of each band of modes may be too low. So may the highest frequency, and any gap between the bands may be too wide or not be real.", "The zone's boundary is listed only where a wave doubles the cell. The softest mode there has 55% of its kinetic energy on Zr, 32% on S and 14% on Ni, and moves the atoms mostly along c.", "The remaining notes are on the crystal's structure and ground state.", "In r²SCAN, a gap as narrow as this crystal's is often half the real one, or less."]}, "run_times": {"this_property": ["r²SCAN single point, 113 runs: from 14 s (7 atoms, 768 k-points) to 51 s (14 atoms, 384 k-points) on 16 vCPUs (AMD EPYC), summing to 66 min.", "phonopy, phonon spectrum and thermal properties from given force constants (7 atoms): 1 s on 4 vCPUs (AMD EPYC).", "phonopy, phonon density of states from given force constants (7 atoms): 2 s on 4 vCPUs (AMD EPYC).", "phonopy, phonon dispersion from given force constants (7 atoms): 1 s on 4 vCPUs (AMD EPYC).", "Together these used 18 vCPU-hours."]}}